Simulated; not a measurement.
{"subject": "Diffusion of one In adatom at a close-packed step of Pd(100)", "series": ["Adatoms at a close-packed step of Pd(100), in which the adatom changes", "In adatoms at a close-packed step of metals' fcc (100) faces, in which the substrate's metal changes"], "substrate": "The cell has Pd₈₀ and one adatom, in 10.96 × 12.56 Å at 84°, and is 23.5 Å high. It was cut from the fcc crystal (a = 3.875 Å in PBEsol), with close-packed rows along x, and its lowest 40 atoms are held. The slab is the vicinal (9 1 1) face, whose straight steps have no kinks and lie only four or five rows apart. The clean slab was relaxed in each semilocal method, also from one random shake, which found nothing lower by over 0.02 eV. No other reconstruction was tried, whatever the real face does.", "method": {"PBEsol": "Plane-wave PAW in the DFT code, with a cutoff of 420 eV (the middle of a smooth one), 3 × 3 k-points centred on Γ, Gaussian smearing of 0.15 eV extrapolated to zero, and a dipole correction. Sites and saddles were run without spin, unless a test of each found a lower magnetic state. Each site and saddle is converged to 0.03 eV/Å on DFT's own forces, and each saddle's DFT curvature along its path is negative or nearly zero, unless a doubt says otherwise. Forces had an SCF tolerance of 1e-6 eV an atom, which is looser than the default. Each energy had the default, and the program's search for lower electronic states. In a magnetic slab that search keeps the order of the slab's moments.", "r²SCAN+rVV10": "Converged in the same way at its own lattice constant (+0.4%), with a cutoff of 450 eV. Its points began at PBEsol's, and it had no search of its own for other sites or paths.", "RPBE": "Converged in the same way at its own lattice constant (+2.7%), with a cutoff of 420 eV. Its points began at PBEsol's, and it had no search of its own for other sites or paths.", "search": "The learned potential PET-MAD-S v1.6.0, corrected to this case's 26 PBEsol points, proposed the structures. From 20 unlike places it found 4 sites and traced 6 paths between sites, and 1 exchange with one surface atom, of which DFT followed the lowest if it came within about 0.6 eV of the hops. Every energy here is DFT's, but which sites a saddle joins, and the stability of each point in other directions, rest on that corrected potential.", "left_out": "The energies have no zero-point or thermal part, and no spin–orbit coupling. The cell is neutral, and the surface has no defects but those named."}, "known_errors": ["Against 5 measured barriers along steps, r²SCAN+rVV10's median error is 35% (0.27 eV), and against 10 measured Ehrlich–Schwoebel barriers it is 0.15 eV (120% of their mean size), with 0.68 eV the worst. PBEsol's are 39% and 136%, and RPBE's 30% and 98%. Always guessing the median measured value would err by 18% and 0.05 eV (44%), so both miss our marks. It was noticed afterwards that one measured descent probably counts from a trap at the step's brink. Counted so, r²SCAN+rVV10's median error falls to 0.10 eV (85%), which still misses. Real steps have kinks, at which descent can be easier. On flat faces, mostly of metals, r²SCAN+rVV10's barriers have a median error of 26% against 87 measurements, which misses our mark of 20%.", "Against 26 measured adsorption energies of metal atoms, nearly all on metals, r²SCAN+rVV10's median error is 26% (0.53 eV; always guessing the measured median gives 15%), and it binds too strongly in 21. That misses our mark of 10%.", "A harder search from other starts, begun on another potential, was made for 7 random cases of this sort (1 slower one had not ended, and may do worse). It changed none of 27 barriers by over 0.03 eV, and 1 more had a value in only one of the searches. Rearranged structures are only met by chance, and it met one over 0.1 eV below the usual search's lowest in none of those cases.", "In 4 random cases at steps, one more layer with a finer k-mesh and more vacuum changed barriers by a mean of 0.02 eV (4% of their mean size) and at most 0.05 eV, and adsorption energies by a mean of 0.01 eV (1% or less of their mean size) and at most 0.01 eV. It changed one case's Ehrlich–Schwoebel barriers by more, from +0.09 to -0.06 eV by a hop, and from -0.07 to -0.16 by exchange. Wider terraces weren't tried. "], "meanings": "An adsorption energy is from the clean slab and the free atom, and is negative where the atom binds. The terrace's hop runs along the step, between the first and second rows behind the edge's own. A barrier for descending counts from the lowest site at the brink, or from the terrace's if the brink has none. An Ehrlich–Schwoebel barrier is the descent's saddle less that of the terrace's hop. In an exchange the adatom takes the place of an atom of the edge, and pushes it out to the step's foot. Exchange on the terrace and along the foot isn't covered, though on some (100) faces it is the terrace's easier move.", "doubts": ["Some of these results are doubtful; see the notes after them."], "energies_eV": {"barrier for hopping on the terrace": {"PBEsol": 0.633, "r²SCAN+rVV10": 0.62, "RPBE": 0.465}, "barrier for hopping along the step's foot": {"PBEsol": 0.395, "r²SCAN+rVV10": 0.403, "RPBE": 0.32}, "barrier for descending by a hop": {"PBEsol": 0.773, "r²SCAN+rVV10": 0.791, "RPBE": 0.563}, "Ehrlich–Schwoebel barrier, by a hop": {"PBEsol": 0.228, "r²SCAN+rVV10": 0.285, "RPBE": 0.169}, "barrier for descending by exchange": {"PBEsol": 0.721, "r²SCAN+rVV10": 0.693, "RPBE": 0.592}, "Ehrlich–Schwoebel barrier, by exchange": {"PBEsol": 0.176, "r²SCAN+rVV10": 0.187, "RPBE": 0.198}, "energy at the step's foot, from the terrace": {"PBEsol": -0.447, "r²SCAN+rVV10": -0.421, "RPBE": -0.317}, "adsorption energy at the step's foot": {"PBEsol": -4.819, "r²SCAN+rVV10": -4.796, "RPBE": -3.699}}, "agreement_between_methods": ["The barrier for hopping along the step's foot spans 0.083 eV among these 3 methods, or 22% of their mean size.", "The adsorption energy at the step's foot spans 1.120 eV among these 3 methods, or 25% of their mean size.", "Of descent by a hop and descent by exchange, descent by a hop is lower in RPBE, while descent by exchange is lower in PBEsol and r²SCAN+rVV10.", "They agree on the sign of each energy that more than one of them gives."], "rates_per_second": {"about": "At 25, 100, 250 and 400 °C, for crossing one copy of that saddle from the site that its barrier counts from, by transition-state theory with no tunnelling or recrossing. Every method takes PBEsol's prefactors, which treat the adatom alone, on a held slab, as a quantum harmonic oscillator. The prefactors haven't been checked against measurements, and an error of 0.1 eV in a barrier changes a rate 49-fold at 25 °C and 5.6-fold at 400 °C.", "hopping on the terrace": {"prefactor": "3.5e12, 3.5e12, 3.5e12, 3.5e12 (from vibrations of 2.9, 2.9 and 3.8 THz at the site, and 2.4 and 3.9 THz across the saddle)", "PBEsol": "7.0e1, 9.8e3, 2.8e6, 6.3e7", "r²SCAN+rVV10": "1.2e2, 1.5e4, 3.7e6, 7.9e7", "RPBE": "4.8e4, 1.8e6, 1.2e8, 1.1e9", "fastest_over_slowest": "6.9e2, 1.9e2, 42, 18"}, "hopping along the step's foot": {"prefactor": "3.0e12, 3.0e12, 3.0e12, 2.9e12 (from vibrations of 2.6, 3.4 and 3.8 THz at the site, and 2.8 and 4.1 THz across the saddle)", "PBEsol": "6.3e5, 1.4e7, 4.6e8, 3.3e9", "r²SCAN+rVV10": "4.6e5, 1.1e7, 3.9e8, 2.8e9", "RPBE": "1.2e7, 1.4e8, 2.4e9, 1.2e10", "fastest_over_slowest": "25, 13, 6.3, 4.2"}, "descending by a hop": {"prefactor": "3.4e12, 3.3e12, 3.3e12, 3.3e12 (from vibrations of 2.8, 2.9 and 3.8 THz at the site, and 2.3 and 4.0 THz across the saddle)", "PBEsol": "2.9e-1, 1.2e2, 1.2e5, 5.4e6", "r²SCAN+rVV10": "1.4e-1, 6.9e1, 8.0e4, 4.0e6", "RPBE": "1.0e3, 8.3e4, 1.3e7, 2.0e8", "fastest_over_slowest": "7.1e3, 1.2e3, 1.6e2, 51"}, "descending by exchange": {"prefactor": "3.5e12, 3.5e12, 3.5e12, 3.5e12 (assumed to be that for hopping on the terrace, so these rates may be tenfold off or more)", "PBEsol": "2.3e0, 6.4e2, 3.9e5, 1.4e7", "r²SCAN+rVV10": "6.8e0, 1.5e3, 7.3e5, 2.2e7", "RPBE": "3.4e2, 3.5e4, 6.9e6, 1.3e8", "fastest_over_slowest": "1.5e2, 55, 17, 9.2"}}, "sites_and_saddles_in_PBEsol": {"terrace site": {"nearest_neighbours_A": "4 Pd at 2.65", "distance_beyond_the_edge's_row_A": -4.03, "height_over_the_edge's_row_A": 1.86, "most_displaced_atom_of_the_slab": "Pd, by 0.08 Å", "adatom's_Bader_charge_e": 0.56, "adatom's_Hirshfeld_moment_muB": 0.0, "change_in_the_work_function_eV": -0.28, "atoms_around_the_adatom_A": "In 0.00 0.00 0.00; Pd -1.41 -1.13 -1.93; Pd 1.41 -1.13 -1.93; Pd 1.41 1.64 -1.52; Pd -1.41 1.65 -1.53; Pd 0.00 0.54 -3.61"}, "saddle on the terrace": {"energy_over_the_terrace_site_eV": 0.633, "nearest_neighbours_A": "1 Pd at 2.58, 1 Pd at 2.59", "distance_beyond_the_edge's_row_A": -4.03, "height_over_the_edge's_row_A": 2.24, "most_displaced_atom_of_the_slab": "Pd, by 0.05 Å", "adatom's_Bader_charge_e": 0.53, "adatom's_Hirshfeld_moment_muB": 0.0, "change_in_the_work_function_eV": -0.37, "adatom's_rough_share_of_the_motion_along_the_path": 0.97, "atoms_around_the_adatom_A": "In 0.00 0.00 0.00; Pd 0.00 -1.08 -2.35; Pd 0.00 1.71 -1.94; Pd -2.73 -1.03 -2.32; Pd 2.74 -1.03 -2.32; Pd -2.73 1.66 -1.93; Pd 2.74 1.66 -1.92"}, "site at the brink": {"energy_over_the_terrace_site_eV": 0.088, "nearest_neighbours_A": "2 Pd at 2.65, 2 Pd at 2.66", "distance_beyond_the_edge's_row_A": -1.31, "height_over_the_edge's_row_A": 1.85, "most_displaced_atom_of_the_slab": "Pd, by 0.08 Å", "adatom's_Bader_charge_e": 0.54, "adatom's_Hirshfeld_moment_muB": 0.0, "change_in_the_work_function_eV": -0.28, "atoms_around_the_adatom_A": "In 0.00 0.00 0.00; Pd 1.41 -1.12 -1.94; Pd -1.41 -1.12 -1.94; Pd -1.41 1.62 -1.57; Pd 1.41 1.62 -1.58; Pd 0.00 0.58 -3.63"}, "saddle of the descent by a hop": {"energy_over_the_terrace_site_eV": 0.862, "nearest_neighbours_A": "2 Pd at 2.59", "distance_beyond_the_edge's_row_A": 0.7, "height_over_the_edge's_row_A": 2.09, "most_displaced_atom_of_the_slab": "Pd, by 0.05 Å", "adatom's_Bader_charge_e": 0.52, "adatom's_Hirshfeld_moment_muB": 0.0, "change_in_the_work_function_eV": -0.47, "adatom's_rough_share_of_the_motion_along_the_path": 0.99, "atoms_around_the_adatom_A": "In 0.00 0.00 0.00; Pd -1.40 -0.36 -2.14; Pd 1.40 -0.36 -2.14; Pd 0.00 1.41 -3.66; Pd 1.37 -3.03 -2.52; Pd -1.37 -3.03 -2.52"}, "saddle of the descent by exchange": {"energy_over_the_terrace_site_eV": 0.809, "nearest_neighbours_A": "1 Pd at 2.51, 1 Pd at 2.54, 1 Pd at 2.60, 1 Pd at 2.82", "distance_beyond_the_edge's_row_A": -0.89, "height_over_the_edge's_row_A": 1.21, "most_displaced_atom_of_the_slab": "Pd, by 1.34 Å, with its neighbours 1 In at 2.54, 1 Pd at 2.55, 1 Pd at 2.63, 1 Pd at 2.81 Å", "adatom's_Bader_charge_e": 0.61, "adatom's_Hirshfeld_moment_muB": 0.0, "change_in_the_work_function_eV": -0.19, "adatom's_rough_share_of_the_motion_along_the_path": 0.46, "atoms_around_the_adatom_A": "In 0.00 0.00 0.00; Pd -0.91 -1.86 -1.43; Pd -0.95 2.29 -0.53; Pd 2.08 1.20 -1.01; Pd 1.92 -1.58 -1.34; Pd 0.54 0.08 -2.97; Pd -2.11 0.08 -3.01; Pd -3.46 1.13 -1.02; Pd 0.60 2.81 -2.59; Pd -3.58 -1.58 -1.41"}, "site at the step's foot": {"energy_over_the_terrace_site_eV": -0.447, "nearest_neighbours_A": "2 Pd at 2.68, 2 Pd at 2.70, 1 Pd at 2.72", "distance_beyond_the_edge's_row_A": 2.79, "height_over_the_edge's_row_A": 0.05, "most_displaced_atom_of_the_slab": "Pd, by 0.09 Å", "adatom's_Bader_charge_e": 0.6, "adatom's_Hirshfeld_moment_muB": 0.0, "change_in_the_work_function_eV": -0.16, "atoms_around_the_adatom_A": "In 0.00 0.00 0.00; Pd 1.42 -1.01 -2.03; Pd -1.42 -1.01 -2.03; Pd 1.39 1.71 -1.56; Pd -1.40 1.70 -1.56; Pd 0.00 -2.69 -0.42; Pd 0.00 0.61 -3.72; Pd -2.76 -2.76 -0.46; Pd 2.76 -2.76 -0.46"}, "saddle along the step's foot": {"energy_over_the_terrace_site_eV": -0.051, "nearest_neighbours_A": "1 Pd at 2.57, 1 Pd at 2.70, 2 Pd at 2.80", "distance_beyond_the_edge's_row_A": 2.49, "height_over_the_edge's_row_A": 0.4, "most_displaced_atom_of_the_slab": "Pd, by 0.20 Å", "adatom's_Bader_charge_e": 0.57, "adatom's_Hirshfeld_moment_muB": 0.0, "change_in_the_work_function_eV": -0.18, "adatom's_rough_share_of_the_motion_along_the_path": 0.96, "atoms_around_the_adatom_A": "In 0.00 0.00 0.00; Pd -0.01 -0.68 -2.47; Pd -0.01 2.01 -1.81; Pd 1.37 -2.33 -0.73; Pd -1.38 -2.33 -0.73; Pd 2.74 -0.61 -2.27; Pd -2.76 -0.61 -2.28; Pd 2.73 2.05 -1.91; Pd -2.74 2.04 -1.91"}}, "clean_surface": {"work_function_eV": {"PBEsol": 5.15, "r²SCAN+rVV10": 5.07, "RPBE": 4.82}, "largest_Hirshfeld_moment_of_an_atom_muB": {"PBEsol": 0.0, "r²SCAN+rVV10": 0.48, "RPBE": 0.33}}, "free_atom": {"moment_muB": {"PBEsol": 1.0, "r²SCAN+rVV10": 1.0, "RPBE": 1.0}}, "notes_on_the_results": {"doubts": ["The clean slab is magnetic in r²SCAN+rVV10 (up to 0.48 μB on an atom) and RPBE (up to 0.33 μB on an atom), but not in PBEsol. That magnetism may be an error of the functional, which its values then carry."]}, "run_times": ["r²SCAN+rVV10 relaxation of a bulk metal in the DFT code (1 atoms): 9 s on 8 vCPUs (AMD EPYC).", "r²SCAN+rVV10 relaxation of a clean slab (80 atoms): 90 s on one H100.", "PBEsol relaxation of a bulk metal in the DFT code (1 atoms): 7 s on 8 vCPUs (AMD EPYC).", "PBEsol relaxation of a clean slab, 2 runs (80 atoms): 15 to 28 s each on one H100.", "search for sites and paths on the learned potential PET-MAD-S v1.6.0 (81 atoms): 500 s on 8 vCPUs (AMD EPYC).", "PBEsol single points that steer the search in the DFT code, 4 runs (81 atoms): 11 to 24 s each on one H100.", "search for sites and paths on the learned potential PET-MAD-S v1.6.0, corrected to the DFT points so far, 3 runs (81 atoms): 322 to 582 s each on 8 vCPUs (AMD EPYC, Intel Xeon).", "PBEsol points that settle a minimum, and its search for lower states, in the DFT code, 4 runs (81 atoms): 32 to 48 s each on one H100.", "PBEsol points that settle a saddle, and its search for lower states, in the DFT code, 4 runs (81 atoms): 37 to 44 s each on one H100.", "PBEsol single point of a clean slab, with the search for lower states, in the DFT code (80 atoms): 31 s on one H100.", "PBEsol states of a free atom in the DFT code (1 atoms): 49 s on 8 vCPUs (AMD EPYC).", "PBEsol single points for the adatom's vibrations in the DFT code, 6 runs (81 atoms): 19 to 28 s each on one H100.", "r²SCAN+rVV10 single point of a clean slab, with the search for lower states, in the DFT code (80 atoms): 29 s on one H100.", "r²SCAN+rVV10 states of a free atom in the DFT code (1 atoms): 169 s on 8 vCPUs (AMD EPYC).", "r²SCAN+rVV10 points that settle a minimum, and its search for lower states, in the DFT code, 3 runs (81 atoms): 37 to 51 s each on one H100.", "r²SCAN+rVV10 points that settle a saddle, and its search for lower states, in the DFT code, 4 runs (81 atoms): 50 to 57 s each on one H100.", "RPBE relaxation of a bulk metal in the DFT code (1 atoms): 12 s on 8 vCPUs (AMD EPYC).", "RPBE relaxation of a clean slab, 2 runs (80 atoms): 16 to 27 s each on one H100.", "RPBE single point of a clean slab, with the search for lower states, in the DFT code (80 atoms): 23 s on one H100.", "RPBE states of a free atom in the DFT code (1 atoms): 86 s on 8 vCPUs (AMD EPYC).", "RPBE points that settle a minimum, and its search for lower states, in the DFT code, 3 runs (81 atoms): 30 to 43 s each on one H100.", "RPBE points that settle a saddle, and its search for lower states, in the DFT code, 4 runs (81 atoms): 42 to 52 s each on one H100."]}